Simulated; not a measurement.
{"formula": "LaCrO4(OH)", "space_group": "P2_1/c", "property": "phonon spectrum", "method": {"name": "harmonic phonons by finite displacements in r²SCAN", "program": "The DFT code for the forces and phonopy 4.13 for the interpolation, with our own scripts for the force constants and sums", "known_error": "In our tests of r²SCAN on insulators without moments, the highest optical frequency at Γ, without any longitudinal shift, was typically 1.3% from the measured one (91 crystals) and the entropy at 298 K 1.2% (62), with nine in ten within about 6 and 4%, but one soft polar mode was 30% too low."}, "notes": ["The force constants are from frozen waves at 8 distinct wavevectors, on a superlattice that is at least 9 Å across.", "The LO–TO splitting is from Born charges and ε∞ found by perturbation theory with r²SCAN.", "The sums over the modes are given whether or not the crystal survives to each temperature, and leave out anharmonicity and thermal expansion.", "An instability between the calculated wavevectors could be missed, as could a weak one to a uniform strain.", "The Debye temperature is that of a Debye spectrum with the same mean frequency, and can lie far from the usual one, which rests on the sound waves.", "Wavevectors q are in the reciprocal axes of the conventional cell.", "The remaining notes are on the crystal's structure and ground state.", "In a chromate or an alkali metal's vanadate, the gap in r²SCAN can be too wide, as four were by 15 to 23% in our tests."], "caution": "Some of these results are doubtful; see the notes after them.", "structure": {"cell": {"a": 4.729, "b": 13.181, "c": 7.228, "beta": 111.58}, "sites": [["La", "4e", 0.1664, 0.058, 0.2999], ["Cr", "4e", 0.4092, 0.1478, 0.8823], ["O", "4e", 0.1834, 0.0692, 0.9482], ["O", "4e", 0.2302, 0.5812, 0.0515], ["O", "4e", 0.2505, 0.2417, 0.3198], ["O", "4e", 0.2752, 0.6615, 0.4319], ["O", "4e", 0.472, 0.0962, 0.6943], ["H", "4e", 0.2176, 0.6486, -0.0043]], "relaxed_in": "r²SCAN", "starting_structure": "a measured one from the Crystallography Open Database"}, "values": {"has_imaginary_modes": null, "highest_frequency_cm-1": 3719, "optical_frequencies_at_gamma_cm-1": [26, 59, 79, 83, 84, 98, 98, 98, 100, 105, 106, 112, 112, 117, 118, 120, 121, 130, 133, 134, 139, 150, 155, 159, 167, 173, 178, 180, 181, 184, 186, 191, 191, 224, 230, 234, 234, 288, 290, 291, 299, 314, 318, 332, 332, 349, 352, 356, 357, 373, 379, 382, 382, 386, 390, 390, 392, 395, 400, 401, 402, 412, 413, 416, 419, 635, 640, 652, 664, 754, 754, 762, 763, 818, 839, 845, 848, 919, 920, 925, 925, 932, 937, 952, 974, 978, 983, 998, 1038, 3716, 3717, 3717, 3719], "frequencies_at_zone_boundary_cm-1": {"q = (0, 1/2, 0)": [18, 18, 36, 36, 63, 63, 85, 85, 96, 96, 100, 100, 106, 106, 113, 113, 116, 116, 123, 123, 124, 124, 137, 137, 153, 153, 162, 162, 179, 179, 181, 181, 188, 188, 210, 210, 231, 231, 234, 234, 290, 290, 303, 303, 322, 322, 332, 332, 351, 351, 357, 357, 376, 376, 383, 383, 386, 386, 391, 391, 397, 397, 402, 402, 412, 412, 420, 420, 637, 637, 661, 661, 754, 754, 762, 762, 839, 839, 847, 847, 922, 922, 925, 925, 935, 935, 976, 976, 984, 984, 1038, 1038, 3717, 3717, 3719, 3719], "q = (0, 1/2, 1/2)": [52, 52, 66, 66, 69, 69, 85, 85, 91, 91, 103, 103, 106, 106, 116, 116, 122, 122, 123, 123, 132, 132, 139, 139, 144, 144, 161, 161, 169, 169, 182, 182, 185, 185, 205, 205, 231, 231, 240, 240, 291, 291, 298, 298, 324, 324, 331, 331, 352, 352, 353, 353, 375, 375, 377, 377, 387, 387, 390, 390, 398, 398, 405, 405, 413, 413, 415, 415, 660, 660, 660, 660, 755, 755, 761, 761, 827, 827, 854, 854, 916, 916, 920, 920, 948, 948, 962, 962, 996, 996, 1023, 1023, 3717, 3717, 3717, 3717], "q = (0, 0, 1/2)": [53, 53, 64, 64, 73, 73, 83, 83, 90, 90, 100, 100, 108, 108, 116, 116, 117, 117, 120, 120, 134, 134, 143, 143, 155, 155, 158, 158, 169, 169, 178, 178, 182, 182, 207, 207, 230, 230, 240, 240, 291, 291, 299, 299, 322, 322, 332, 332, 352, 352, 354, 354, 374, 374, 379, 379, 389, 389, 391, 391, 394, 394, 407, 407, 412, 412, 415, 415, 657, 657, 663, 663, 755, 755, 761, 761, 827, 827, 854, 854, 915, 915, 923, 923, 947, 947, 961, 961, 995, 995, 1023, 1023, 3717, 3717, 3718, 3718], "q = (1/2, 0, 1/2)": [57, 57, 64, 64, 74, 74, 92, 92, 101, 101, 109, 109, 113, 113, 118, 118, 125, 125, 135, 135, 139, 139, 146, 146, 156, 156, 162, 162, 167, 167, 169, 169, 174, 174, 189, 189, 227, 227, 236, 236, 291, 291, 298, 298, 323, 323, 337, 337, 345, 345, 349, 349, 374, 374, 377, 377, 383, 383, 394, 394, 402, 402, 412, 412, 418, 418, 434, 434, 643, 643, 646, 646, 757, 757, 762, 762, 835, 835, 876, 876, 920, 920, 926, 926, 950, 950, 958, 958, 986, 986, 1000, 1000, 3717, 3717, 3717, 3717], "q = (1/2, 1/2, 1/2)": [60, 60, 61, 61, 78, 78, 85, 85, 100, 100, 107, 107, 117, 117, 121, 121, 123, 123, 131, 131, 142, 142, 148, 148, 155, 155, 161, 161, 167, 167, 170, 170, 173, 173, 189, 189, 228, 228, 235, 235, 290, 290, 298, 298, 324, 324, 333, 333, 346, 346, 350, 350, 375, 375, 376, 376, 387, 387, 390, 390, 405, 405, 410, 410, 418, 418, 435, 435, 643, 643, 646, 646, 758, 758, 761, 761, 836, 836, 876, 876, 921, 921, 925, 925, 954, 954, 955, 955, 986, 986, 1000, 1000, 3717, 3717, 3717, 3717], "q = (1/2, 0, 0)": [63, 66, 75, 79, 85, 87, 89, 92, 92, 97, 100, 101, 107, 109, 118, 118, 121, 121, 123, 127, 128, 136, 139, 147, 153, 155, 159, 162, 165, 165, 171, 174, 181, 189, 194, 199, 225, 225, 230, 241, 296, 296, 300, 303, 321, 323, 328, 331, 339, 342, 342, 350, 373, 375, 375, 378, 383, 386, 388, 391, 395, 400, 407, 409, 419, 423, 446, 447, 642, 646, 647, 650, 751, 755, 763, 766, 828, 838, 878, 881, 915, 916, 925, 928, 937, 943, 945, 949, 991, 993, 1006, 1018, 3716, 3716, 3717, 3717], "q = (1/2, 1/2, 0)": [67, 67, 79, 79, 83, 83, 88, 88, 96, 96, 101, 101, 109, 109, 114, 114, 120, 120, 129, 129, 133, 133, 145, 145, 150, 150, 157, 157, 165, 165, 174, 174, 185, 185, 197, 197, 227, 227, 235, 235, 296, 296, 302, 302, 321, 321, 331, 331, 341, 341, 344, 344, 372, 372, 377, 377, 385, 385, 389, 389, 404, 404, 404, 404, 421, 421, 445, 445, 643, 643, 649, 649, 754, 754, 764, 764, 833, 833, 879, 879, 915, 915, 925, 925, 942, 942, 947, 947, 991, 991, 1013, 1013, 3716, 3716, 3718, 3718]}, "dispersion_cm-1": {"(ζ, 0, 0)": {"ζ = 0": [0, 0, 0, 26, 59, 79, 83, 84, 98, 98, 98, 100, 105, 108, 112, 113, 117, "…", 1038, 3717, 3717, 3717, 3719], "ζ = 1/4*": [42, 47, 48, 67, 70, 80, 85, 87, 91, 93, 100, 101, 104, 105, 115, "…", 1019, 1019, 3716, 3717, 3717, 3718], "ζ = 1/2": [63, 66, 75, 79, 85, 87, 89, 92, 92, 97, 101, 101, 107, 109, 118, "…", 1018, 3716, 3716, 3717, 3717]}, "(0, ζ, 0)": {"ζ = 0": [0, 0, 0, 26, 59, 79, 83, 84, 98, 98, 98, 100, 105, 106, 111, 112, 118, "…", 1038, 3717, 3717, 3719, 3719], "ζ = 1/4*": [9, 19, 24, 33, 52, 82, 82, 87, 90, 98, 100, 100, 104, 106, 110, "…", 1038, 3717, 3717, 3719, 3719], "ζ = 1/2": [18, 18, 36, 36, 63, 63, 85, 85, 96, 96, 100, 100, 106, 106, 113, 113, 116, 116, 123, 123, 125, 125, 137, 137, 153, 153, 162, 162, 179, 179, "…", 976, 976, 984, 984, 1038, 1038, 3717, 3717, 3719, 3719]}, "(0, 0, ζ)": {"ζ = 0": [0, 0, 0, 26, 59, 79, 83, 84, 98, 98, 98, 100, 105, 106, 112, 113, 117, "…", 1038, 3717, 3717, 3717, 3719], "ζ = 1/4*": [27, 39, 51, 58, 58, 75, 80, 84, 91, 95, 97, 100, 104, 110, 113, 116, "…", 1031, 3717, 3717, 3717, 3718], "ζ = 1/2": [53, 53, 64, 64, 73, 73, 83, 83, 90, 90, 100, 100, 107, 107, 116, 116, 117, 117, 120, 120, 134, 134, 143, 143, 155, 155, 158, 158, 169, 169, "…", 961, 961, 995, 995, 1023, 1023, 3717, 3717, 3718, 3718]}}, "density_of_states": {"bin_width_cm-1": 200, "percent_of_modes": [37, 27, 7, 8, 15, 2, 0, 0, 0, 0, 0, 0, 0, 0, 0, 0, 0, 0, 4]}, "mean_frequency_cm-1": 532, "mean_frequency_by_element_cm-1": {"La": 124, "Cr": 453, "O": 411, "H": 1625}, "debye_temperature_of_the_mean_frequency_K": 1021, "widest_gap_cm-1": 2678, "branch_groups": [{"branches": 40, "range_cm-1": [0, 280], "kinetic_energy_percent": {"O": 57, "La": 29, "Cr": 13}}, {"branches": 12, "range_cm-1": [286, 361], "kinetic_energy_percent": {"O": 91}}, {"branches": 16, "range_cm-1": [371, 447], "kinetic_energy_percent": {"O": 84, "Cr": 15}}, {"branches": 4, "range_cm-1": [635, 666], "kinetic_energy_percent": {"H": 89, "O": 10}}, {"branches": 4, "range_cm-1": [751, 778], "kinetic_energy_percent": {"H": 88}}, {"branches": 4, "range_cm-1": [818, 887], "kinetic_energy_percent": {"O": 70, "Cr": 27}}, {"branches": 12, "range_cm-1": [913, 1038], "kinetic_energy_percent": {"O": 75, "Cr": 23}}, {"branches": 4, "range_cm-1": [3716, 3719], "kinetic_energy_percent": {"H": 94}}], "zero_point_energy_meV_per_atom": 99.0, "vibrational_free_energy_meV_per_atom": {"50 K": 99, "100 K": 97, "200 K": 86, "298 K": 68, "600 K": -19, "1000 K": -187}, "vibrational_entropy_J_per_K_mol_atoms": {"50 K": 1.9, "100 K": 6.2, "200 K": 14.2, "298 K": 20.5, "600 K": 34.3, "1000 K": 45.8}, "isochoric_heat_capacity_J_per_K_mol_atoms": {"50 K": 3.9, "100 K": 8.7, "200 K": 14.3, "298 K": 17.4, "600 K": 21.6, "1000 K": 23.1}, "isochoric_specific_heat_at_298_K_J_per_g_K": 0.513, "mean_on_site_force_constant_N_per_m": {"La": 165, "Cr": 1009, "O": 279, "H": 277}, "rms_displacement_along_one_axis_at_298_K_Å": null, "rms_displacement_along_one_axis_at_0_K_Å": null, "rms_displacement_by_axis_at_298_K_Å": null}, "ground_state": {"method": "r²SCAN", "program": "dft", "energy_above_hull_meV_per_atom": 0, "magnetic_order": "none"}, "notes_on_the_results": {"notes": ["No mode is imaginary at the wavevectors that were calculated. Between them the interpolation dips to 10i cm⁻¹ in a few modes, which is probably its own error. Calculated directly at q = (1/8, 0, −1/4), where it gave 10i, the lowest mode is 21 cm⁻¹.", "The optical frequencies at Γ are without the shift of the longitudinal modes, which takes none above the highest.", "The zone's boundary is listed only where a wave doubles the cell. The softest mode there has 51% of its kinetic energy on La, 29% on O and 19% on Cr, and moves the atoms mostly along c.", "The displacements are unsettled and may be far off, and the sums at 50 to 200 K are less sure than the rest, since they rest on the longest waves, which the interpolation makes too soft.", "A mode at Γ or on the zone's boundary is too soft, beside the calculation's noise, to be sure of its frequency or that it's real.", "The dispersion's lines are in the reciprocal axes of the conventional cell, and run from Γ up to the wave that doubles the primitive cell. A point with * is interpolated, which is least sure for the lowest branches, and can make a real mode imaginary. At ζ = 0 the longitudinal modes have their shift for that direction. On a superlattice under 10 Å across, a low mode with * can be off by half or more, as one was in our test of HfVGe. Here the interpolation may well make the lowest modes too soft. Only the lowest and the highest modes are listed, and … stands for the rest."]}, "run_times": {"this_property": ["r²SCAN single point, 243 runs: from 11 s (32 atoms, 48 k-points) to 3.7 min (256 atoms, 6 k-points) on 16 vCPUs, summing to 3.0 h.", "r²SCAN DFPT permittivity and Born charges with their ground state (32 atoms, 40 k-points, further k-points of its own for the field's response): 29 s on 16 vCPUs (AMD EPYC).", "phonopy, phonon spectrum and thermal properties from given force constants (32 atoms): 10 s on 4 vCPUs (AMD EPYC).", "phonopy, phonon density of states from given force constants (32 atoms): 3 s on 4 vCPUs (AMD EPYC).", "phonopy, phonon dispersion from given force constants (32 atoms): 2 s on 4 vCPUs (AMD EPYC).", "Together these used 49 vCPU-hours."]}}